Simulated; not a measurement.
{"formula": "DyAu3Al7", "space_group": "R-3c", "property": "surface energy and work function", "of": {"face": "(1 0 -1 1)", "terminations": ["Al, with AuAl at 0.64 Å beneath it as cut", "Al, with AuAl at 0.68 Å beneath it as cut"]}, "method": {"name": "r²SCAN on a slab", "program": "our DFT code", "known_error": "In our r²SCAN tests, work functions were 0.2 eV too low on average and up to 0.7 (37 faces of 16 crystals), and five elements' mean surface energies within 21% of measurement; compounds' are untested."}, "notes": ["The surface stress is rough: in our test on one face of a metal, it went from 0.8 to 1.9 N/m with the mesh and the thickness.", "The cut isn't flat, but goes round some atoms.", "The cut breaks 15.2 Al–Al (2.79 to 2.88 Å), 11.8 Au–Al (2.59 to 2.65 Å), 10.1 Dy–Al (3.29 to 3.36 Å) and 5.1 Dy–Au (3.23 Å) bonds per nm², for the two new faces together.", "The slab's two sides differ, so its energy and stress are their means, and any pair of numbers is in the order of the terminations.", "The slab is bare and stoichiometric. A learned potential (PET-OMat) chose its cut and starting positions, from which r²SCAN relaxed it, with its middle held. A reconstruction may have been missed, and no other thickness was tried.", "The values leave out spin–orbit coupling.", "The remaining notes are on the crystal's structure and ground state.", "Dy is calculated as trivalent, with its 4f electrons held in the core, so their moment and levels are left out. Its PAW file is pslibrary's, regenerated with an added f projector that was set by agreement with VASP.", "The ground state's values with spin–orbit coupling are our DFT code's without it, plus the changes that VASP finds in r²SCAN, since our DFT code can't add it with our PAW files that hold 4f electrons in the core."], "caution": "Some of these results are doubtful; see the notes after them.", "structure": {"cell": {"a": 8.048, "c": 20.946}, "sites": [["Dy", "6b", 0, 0, 0], ["Au", "18e", 0.3251, 0, 0.25], ["Al", "6a", 0, 0, 0.25], ["Al", "36f", 0.01, 0.205, 0.1371]], "relaxed_in": "r²SCAN", "starting_structure": "a measured one from the Crystallography Open Database", "slab": {"atoms": 44, "thickness_A": 13.2, "surface_cell": {"a": 8.05, "b": 8.39, "gamma": 118.7}}}, "values": {"mean_surface_energy_J_per_m2": 1.35, "work_function_eV": [4.19, 4.26], "mean_tensile_surface_stress_averaged_over_directions_N_per_m": 0.4, "outer_atoms_move_out_from_slab_middle_A": [{"Al": -0.82}, {"Al": -0.26}]}, "ground_state": {"method": "r²SCAN", "program": "our DFT code", "energy_above_hull_meV_per_atom": 0, "magnetic_order_without_4f_moments": "none"}, "notes_on_the_results": {"notes": ["Relaxing forms new Au–Al bonds of 2.75 Å in place of severed ones.", "It moves Al atoms by up to 1.1 Å, so the values are of a face that has rearranged, and may no longer end as it was cut.", "Another cut of this face gives 1.39 J/m², as the mean of its two sides."]}, "run_times": {"this_property": ["The learned potential PET-OMat, first guess at the structure, which DFT may not use (22 atoms): 11 s on 4 vCPUs (AMD EPYC).", "The learned potential PET-OMat, screening and relaxations of candidate slabs, 4 runs (at most 112 atoms): from 1.7 min (1 face) to 4.5 min (14 faces) on 16 vCPUs, summing to 10 min.", "Our DFT code, r²SCAN relaxation in a fixed cell, 6 runs (cell with vacuum): from 64 s (44 atoms, 25 k-points, 9 steps) to 8.2 min (88 atoms, 15 k-points, 8 steps) on 16 vCPUs, summing to 17 min.", "Our DFT code, r²SCAN single point, 11 runs: from 30 s (44 atoms, 49 k-points, cell with vacuum) to 4.9 min (88 atoms, 28 k-points, cell with vacuum) on 16 vCPUs, summing to 23 min.", "Together these used 13 vCPU-hours.", "These runs were for 6 cuts of its faces together."]}}